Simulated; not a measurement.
{"formula": "Ca6TaO8", "space_group": "Fm-3m", "property": "a calculation that gave no result", "of": {"calculation": "the phonons' Boltzmann equation", "settings": {"functional": "r2SCAN", "temperature": 300, "grain": 100}}, "method": {"name": "the phonons' Boltzmann equation, for the crystal as relaxed in r²SCAN", "program": "dft"}, "notes": ["The remaining notes are on the crystal's structure and ground state.", "Without a U, r²SCAN can turn an insulating oxide or halide with moments into a metal.", "r²SCAN can give a metal moments that are too large, or that the real one lacks, and can choose the wrong order."], "caution": "The crystal's structure or ground state is in some doubt; see the notes after the results.", "structure": {"cell": {"a": 9.482}, "sites": [["Ca", "24d", 0, 0.25, 0.25], ["Ta", "4a", 0, 0, 0], ["O", "8c", 0.25, 0.25, 0.25], ["O", "24e", 0.2162, 0, 0]], "relaxed_in": "r²SCAN", "starting_structure": "a calculated one from the Alexandria database"}, "ground_state": {"method": "r²SCAN", "program": "dft", "energy_above_hull_meV_per_atom": 77, "magnetic_order": "ferromagnetic", "kind_of_order_is_decided_in_this_method": false}, "notes_on_the_results": {"notes": ["The conductivity isn't settled, since in 2 of the first 2 pairs of displaced supercells the electrons settled with other magnetic moments than the crystal's at rest. The supercells have other k-points and another smearing than the ground state, which can change a metal's moments too.", "The remaining notes are on the crystal's structure and ground state.", "The magnetic order is undecided, since no order with opposed spins was tried.", "The ground state's Fermi level lies about 0.4 eV above a gap of about 4.5 eV, with 1 electron between them for every 15 atoms."]}, "run_times": {"this_calculation": ["Drawing of randomly displaced supercells: 1 s on 4 vCPUs (AMD EPYC).", "r²SCAN single point, 4 runs (spin-polarised): from 80 s (45 atoms, 36 k-points) to 2.2 min (75 atoms, 16 k-points) on 16 vCPUs (AMD EPYC), summing to 6.9 min.", "Together these used 1.8 vCPU-hours."]}}